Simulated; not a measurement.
{"series": "A free film of polar orthorhombic (Pca2₁) HfO2 with (111) faces, 5 layers of cations thick, at its crystal's own lattice, with 1 × (H2O taken up) on each face of the cell", "what_changes": "what cancels the polarisation's bound charge", "about": "These values are gathered from the members' own records, and the series may have further members that aren't given here. A pair of members is compared in the methods that have both. The methods disagree on it if two put it in opposite orders, each by more than any stated margin, and it's otherwise too close to tell if one is within that margin. Signs are counted likewise. A percentage is null where the mean size is within the margin. Agreement between methods doesn't show that they're right.", "quantities": [{"quantity": "the film's energy over the compound's usual crystal, against free H2O at 0 K, in meV per cation", "methods_and_checks": [{"for": ["nothing"], "about": "Single points, in VASP unless another code is named, on r²SCAN+rVV10 structures that the learned potential PET-MAD searched, at 0 K with static nuclei. One-shot HSE06 is HSE06's energy and levels on r²SCAN+rVV10's orbitals, without self-consistency. r²SCAN+rVV10's adsorption energies of water, with no vibrations, against 10 heats measured on oxides' powders: 39% off on average (our mark is 25%), and 10 are too large in size; the changes between them are 59% off (mark 50%), and 26 of 33 go the right way. This missed our marks. r²SCAN+rVV10's adsorption energies of water and ammonia, with no vibrations, against 6 from thermal desorption off single faces of TiO2 and MgO: 24% off on average (our mark is 25%), and 5 are too large in size; the changes between them are 40% off (mark 50%), and 6 of 6 go the right way. This met our marks. r²SCAN+rVV10's surface energies with water, against 7 measured on powders: 62% off on average (our mark is 25%), and 0 are too large in size; the changes between them are 92% off (mark 50%), and 13 of 17 go the right way. This missed our marks. A search with twice the effort, from another seed, found a lower form, by over 0.02 J/m², in 3 of 34 films with an ending or moved ions that keep their phase. The largest gain was 0.09 J/m², or 8% of their mean surface energy. The records give the forms so found, but a film with no such start may have missed as much."}, {"for": ["1 × (H⁺ taken off on the polarisation's positive face and H⁺ added on its negative one)"], "about": "Single points, in VASP unless another code is named, on r²SCAN+rVV10 structures that the learned potential PET-MAD searched, at 0 K with static nuclei. One-shot HSE06 is HSE06's energy and levels on r²SCAN+rVV10's orbitals, without self-consistency. It hasn't been checked against measurements. A search with twice the effort, from another seed, found a lower form, by over 0.02 J/m², in 3 of 34 films with an ending or moved ions that keep their phase. The largest gain was 0.09 J/m², or 8% of their mean surface energy. The records give the forms so found, but a film with no such start may have missed as much."}], "members": [{"member": "nothing", "note": "Its faces have over 11 μC/cm² of uncancelled charge.", "r²SCAN+rVV10": 361.8, "r²SCAN": 319.6, "PBEsol": 296.7, "LDA": 311.1, "one-shot HSE06": 304.9}, {"member": "1 × (H⁺ taken off on the polarisation's positive face and H⁺ added on its negative one)", "r²SCAN+rVV10": 329.0, "r²SCAN": 291.1, "PBEsol": 271.9, "LDA": 286.9, "one-shot HSE06": 285.2}], "agreement": {"margin": 3.0, "all methods": {"on_each_member's_sign": {"agree": 2, "disagree": 0}, "on_each_pair's_order": {"agree": 1, "disagree": 0}}, "r²SCAN against r²SCAN+rVV10": {"on_each_member's_sign": {"agree": 2, "disagree": 0}, "on_each_pair's_order": {"agree": 1, "disagree": 0}, "mean_difference": -40.0, "mean_absolute_difference_as_percent_of_the_mean_size": 11.6, "mean_absolute_difference_in_changes_between_members_as_percent_of_their_mean_size": 13.1}, "PBEsol against r²SCAN+rVV10": {"on_each_member's_sign": {"agree": 2, "disagree": 0}, "on_each_pair's_order": {"agree": 1, "disagree": 0}, "mean_difference": -61.1, "mean_absolute_difference_as_percent_of_the_mean_size": 17.7, "mean_absolute_difference_in_changes_between_members_as_percent_of_their_mean_size": 24.4}, "LDA against r²SCAN+rVV10": {"on_each_member's_sign": {"agree": 2, "disagree": 0}, "on_each_pair's_order": {"agree": 1, "disagree": 0}, "mean_difference": -46.4, "mean_absolute_difference_as_percent_of_the_mean_size": 13.4, "mean_absolute_difference_in_changes_between_members_as_percent_of_their_mean_size": 26.2}, "one-shot HSE06 against r²SCAN+rVV10": {"on_each_member's_sign": {"agree": 2, "disagree": 0}, "on_each_pair's_order": {"agree": 1, "disagree": 0}, "mean_difference": -50.4, "mean_absolute_difference_as_percent_of_the_mean_size": 14.6, "mean_absolute_difference_in_changes_between_members_as_percent_of_their_mean_size": 39.9}}}, {"quantity": "the film's gap, in eV", "methods_and_checks": ["Single points, in VASP unless another code is named, on r²SCAN+rVV10 structures that the learned potential PET-MAD searched, at 0 K with static nuclei. One-shot HSE06 is HSE06's energy and levels on r²SCAN+rVV10's orbitals, without self-consistency. The crystals' ionisation energies in HSE06, one-shot or self-consistent, against 9 from photoemission on oxides and GaN: 7% off on average (our mark is 10%), and 3 are too large in size; the changes between them are 71% off (mark 50%), and 24 of 27 go the right way. This missed our marks. A search with twice the effort, from another seed, found a lower form, by over 0.02 J/m², in 3 of 34 films with an ending or moved ions that keep their phase. The largest gain was 0.09 J/m², or 8% of their mean surface energy. The records give the forms so found, but a film with no such start may have missed as much. With hydrogen on the faces, the levels depend on which of several nearly tied arrangements is lowest. In 33 of our first 94 watered films with several forms, those within 0.1 eV of each other differed by over 0.5 eV in the vacuum's step, and by up to 1.9 eV, or 30% of an ionisation energy. One-shot gaps are wider than self-consistent ones by 10% in TiO2, 32% in CeO2, and within 5% of them in our other compounds that had both."], "members": [{"member": "nothing", "note": "Its faces have over 11 μC/cm² of uncancelled charge.", "r²SCAN+rVV10": 3.36, "one-shot HSE06": 4.6}, {"member": "1 × (H⁺ taken off on the polarisation's positive face and H⁺ added on its negative one)", "r²SCAN+rVV10": 4.44, "one-shot HSE06": 5.69}], "agreement": {"margin": 0.05, "one-shot HSE06 against r²SCAN+rVV10": {"on_each_member's_sign": {"agree": 2, "disagree": 0}, "on_each_pair's_order": {"agree": 1, "disagree": 0}, "mean_difference": 1.24, "mean_absolute_difference_as_percent_of_the_mean_size": 31.9, "mean_absolute_difference_in_changes_between_members_as_percent_of_their_mean_size": 0.9}}}, {"quantity": "the vacuum's level beside the polarisation's negative face, over that beside its positive one, in eV", "methods_and_checks": ["Single points, in VASP unless another code is named, on r²SCAN+rVV10 structures that the learned potential PET-MAD searched, at 0 K with static nuclei. One-shot HSE06 is HSE06's energy and levels on r²SCAN+rVV10's orbitals, without self-consistency. It hasn't been checked against measurements. A search with twice the effort, from another seed, found a lower form, by over 0.02 J/m², in 3 of 34 films with an ending or moved ions that keep their phase. The largest gain was 0.09 J/m², or 8% of their mean surface energy. The records give the forms so found, but a film with no such start may have missed as much. With hydrogen on the faces, the levels depend on which of several nearly tied arrangements is lowest. In 33 of our first 94 watered films with several forms, those within 0.1 eV of each other differed by over 0.5 eV in the vacuum's step, and by up to 1.9 eV, or 30% of an ionisation energy."], "members": [{"member": "nothing", "note": "Its faces have over 11 μC/cm² of uncancelled charge.", "r²SCAN+rVV10": 2.06, "r²SCAN": 2.06, "PBEsol": 1.89, "LDA": 1.88}, {"member": "1 × (H⁺ taken off on the polarisation's positive face and H⁺ added on its negative one)", "r²SCAN+rVV10": -0.64, "r²SCAN": -0.63, "PBEsol": -0.63, "LDA": -0.65}], "agreement": {"margin": 0.05, "all methods": {"on_each_member's_sign": {"agree": 2, "disagree": 0}, "on_each_pair's_order": {"agree": 1, "disagree": 0}}, "r²SCAN against r²SCAN+rVV10": {"on_each_member's_sign": {"agree": 2, "disagree": 0}, "on_each_pair's_order": {"agree": 1, "disagree": 0}, "mean_difference": 0.005, "mean_absolute_difference_as_percent_of_the_mean_size": 0.4, "mean_absolute_difference_in_changes_between_members_as_percent_of_their_mean_size": 0.4}, "PBEsol against r²SCAN+rVV10": {"on_each_member's_sign": {"agree": 2, "disagree": 0}, "on_each_pair's_order": {"agree": 1, "disagree": 0}, "mean_difference": -0.08, "mean_absolute_difference_as_percent_of_the_mean_size": 6.7, "mean_absolute_difference_in_changes_between_members_as_percent_of_their_mean_size": 6.7}, "LDA against r²SCAN+rVV10": {"on_each_member's_sign": {"agree": 2, "disagree": 0}, "on_each_pair's_order": {"agree": 1, "disagree": 0}, "mean_difference": -0.095, "mean_absolute_difference_as_percent_of_the_mean_size": 7.0, "mean_absolute_difference_in_changes_between_members_as_percent_of_their_mean_size": 6.3}}}, {"quantity": "the polar shift in the film's middle, as a percentage of the crystal's", "methods_and_checks": ["Single points, in VASP unless another code is named, on r²SCAN+rVV10 structures that the learned potential PET-MAD searched, at 0 K with static nuclei. One-shot HSE06 is HSE06's energy and levels on r²SCAN+rVV10's orbitals, without self-consistency. It hasn't been checked against measurements. A search with twice the effort, from another seed, found a lower form, by over 0.02 J/m², in 3 of 34 films with an ending or moved ions that keep their phase. The largest gain was 0.09 J/m², or 8% of their mean surface energy. The records give the forms so found, but a film with no such start may have missed as much. With hydrogen on the faces, the levels depend on which of several nearly tied arrangements is lowest. In 33 of our first 94 watered films with several forms, those within 0.1 eV of each other differed by over 0.5 eV in the vacuum's step, and by up to 1.9 eV, or 30% of an ionisation energy."], "members": [{"member": "nothing", "note": "Its faces have over 11 μC/cm² of uncancelled charge.", "r²SCAN+rVV10": 71.0}, {"member": "1 × (H⁺ taken off on the polarisation's positive face and H⁺ added on its negative one)", "r²SCAN+rVV10": 103.0}]}]}